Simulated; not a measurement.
{"formula": "Cs2ReI6", "space_group": "Fm-3m", "property": "orbital make-up of the electronic states", "method": {"name": "r²SCAN+rVV10, with Löwdin's projections of the states", "program": "our DFT code", "known_error": "In our tests on 61 crystals, our DFT code and VASP agreed within 0.05 eV on a centre and 1 point on a share nine times in ten, but another choice of orbitals often changes a share by 10 to 60% of itself, and typically moves a centre by 0.1 eV, or by 0.3 for an early metal's d and 0.7 for a metal's p."}, "notes": ["Our DFT code projects the states on free atoms' orbitals, made orthogonal by Löwdin's method, and our own script averages over energy, so counts and shares are approximate.", "A shell's centre is the mean energy of the middle 80% of its filled states, over all its element's atoms, and its marks are the means around their 10% and 90% points. Its count includes its share of the bonds, so a formally empty shell has one too.", "Energies are from the valence-band top, and states are counted down to −12 eV, or −17 for Cs 5p and I 5p. A shell may have gaps between its marks, so its centre is a mean and needn't be a level. Weight in a distant band can pull a mark far out, and the centre too.", "The shares of the highest filled and the lowest empty state are means over any states that are degenerate with them. Those within 0.3 eV can differ, since a flatter band nearby can outweigh that state.", "The rest of the states lies in shells that aren't named, such as most elements' outer s, or in no orbital, as between the atoms. Most metals' empty p shells aren't projected on, so their neighbours' counts and shares take in part of that weight.", "The empty d shell of Cs isn't projected on, so the other atoms' shares take in part of that weight.", "These states are calculated without spin–orbit coupling, which would split Cs 5p, I 5p and Re 5d.", "The remaining notes are on the crystal's structure and ground state.", "Without a U, the gap in r²SCAN+rVV10 of a compound with moments on an open d shell can be several times too narrow.", "With spin–orbit coupling a gap in r²SCAN+rVV10 is usually too narrow, so it needn't be nearer the real one than the gap without.", "The magnetic orders were compared without spin–orbit coupling, which is strong on Re, and can change which is lowest.", "r²SCAN+rVV10 can choose the wrong magnetic order, or give one to a crystal that really has none."], "caution": "The crystal's structure or ground state is in some doubt; see the notes after the results.", "values": {"filled_shells": {"Cs 5p": {"electrons_per_atom": 6.0, "centre_eV": -7.49, "lower_mark_eV": -7.5, "upper_mark_eV": -7.4}, "Re 5d": {"electrons_per_atom": 5.6, "centre_eV": -2.62, "lower_mark_eV": -4.5, "upper_mark_eV": -0.3}, "I 5p": {"electrons_per_atom": 5.4, "centre_eV": -1.66, "lower_mark_eV": -3.5, "upper_mark_eV": -0.3}}, "shares_within_0.3_eV_of_the_valence_band_top_percent": {"I 5p": 83, "Re 5d": 16, "the rest": 1}, "shares_within_0.3_eV_of_the_conduction_band_bottom_percent": {"Re 5d": 76, "I 5p": 19, "the rest": 5}, "shares_of_the_highest_filled_state_percent": {"I 5p": 100}, "shares_of_the_lowest_empty_state_percent": {"Re 5d": 80, "I 5p": 13, "the rest": 8}}, "structure": {"cell": {"a": 11.399}, "sites": [["Cs", "8c", 0.25, 0.25, 0.25], ["Re", "4a", 0, 0, 0], ["I", "24e", 0.2401, 0, 0]], "relaxed_in": "r²SCAN+rVV10", "starting_structure": "a calculated one, made by putting other elements into a structure from the Materials Project or the Crystallography Open Database and relaxing it with the learned potential PET-OMat"}, "ground_state": {"method": "r²SCAN+rVV10", "program": "our DFT code", "energy_above_hull_meV_per_atom": 0, "magnetic_order": "antiferromagnetic"}, "repeats": [{"of": "the analysis of the shells", "report": ["Our own script projected VASP's r²SCAN+rVV10 states of our DFT code's structure on free atoms' orbitals, made orthogonal by Löwdin's method, so counts and shares are approximate.", "Filled states per atom, of the shells that this analysis covers, with their centre, and in brackets their mean energies around the 10% and the 90% mark: Cs 5p, 6.0 electrons at −7.50 eV (−7.55 to −7.45); Re 5d, 5.6 electrons at −2.65 eV (−4.42 to −0.36); I 5p, 5.4 electrons at −1.67 eV (−3.54 to −0.36).", "Energies are from the valence-band top, and states are counted down to −12 eV, or −17 for Cs 5p and I 5p. A shell may have gaps between its marks, and a little weight in a distant band can pull either one far out.", "The highest energy at which Cs 5p holds most of the states is −7.40 eV, and the next band begins 2.45 eV above that."]}, {"of": "the analysis of the band edges", "report": ["Our own script projected VASP's r²SCAN+rVV10 states of our DFT code's structure on free atoms' orbitals, made orthogonal by Löwdin's method, so counts and shares are approximate.", "States within 0.3 eV of the valence-band top: 85% I 5p and 14% Re 5d. The highest filled state itself is 100% I 5p.", "States within 0.3 eV of the conduction-band bottom: 77% Re 5d, 19% I 5p and 5% in other orbitals. The lowest empty state itself is 80% Re 5d, 12% I 5p and 8% in other orbitals.", "The analysis covers only Re 5d and I 5p, so any other shell, such as the s of Cs and Re, counts among the other orbitals, however large its part."]}], "notes_on_the_results": {"notes": ["The highest energy at which Cs 5p holds most of the states is −7.43 eV, and the next band begins 2.50 eV above that.", "The remaining notes are on the crystal's structure and ground state.", "In its magnetic order, a distortion strains the crystal by up to 0.2%, which is averaged out in the structure that is given.", "The ground state's band edges weren't searched for again with spin–orbit coupling, so its gap with that may be too wide."]}, "run_times": {"this_property": ["Our DFT code, r²SCAN+rVV10 single point with density of states (18 atoms, 3×3×3 k-mesh, 245-point k-mesh for the density of states, spin-polarised): 48 s on 16 vCPUs (AMD EPYC)."]}}